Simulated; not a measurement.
{"material": "amorphous Si₅₂Al₃₀Y₁₈ oxide", "nominal_atomic_percent": {"Al": 10.87, "O": 63.77, "Si": 18.84, "Y": 6.52}, "how_its_cells_were_made": "The learned potential PET-MAD-S 1.6 cooled 6 melts of about 101 atoms (starting temperature 3800 to 4300 K) at 84 to 95 K/ps, with its pressure corrected to DFT's, to 45% of their starting temperature, and then to 300 K in a few ps. VASP, in r²SCAN+rVV10 without spin, then relaxed each glass's atoms and volume at 0 K. Springs kept the hot anions from pairing. So fast a quench leaves more disorder than a real glass has, and the composition may really crystallise or unmix.", "cell": "Number 4 of 6. One cell's values scatter about the glass's.", "atoms_in_the_cell": {"Al": 12, "O": 65, "Si": 19, "Y": 6}, "structure": {"method": "A learned potential's quench, last relaxed in r²SCAN+rVV10 by our DFT code.", "cubic_cell_side_angstrom": 10.811, "positions_angstrom": {"Al": [[4.36, 1.87, 6.75], [8.52, 9.92, 10.51], [5.24, 6.52, 0.78], [1.41, 2.19, 1.08], [4.17, 3.82, 2.03], [9.34, 2.67, 6.94], [8.06, 3.56, 4.29], [2.03, 5.28, 1.51], [9.12, 1.75, 1.51], [9.83, 5.35, 5.33], [5.34, 9.82, 5.3], [1.6, 9.25, 3.89]], "O": [[8.04, 2.9, 8.1], [2.03, 6.31, 0.07], [8.45, 2.0, 3.44], [3.13, 8.61, 3.45], [1.17, 10.27, 9.21], [5.33, 6.95, 9.84], [9.43, 10.6, 1.06], [9.04, 6.25, 1.65], [2.57, 1.58, 7.03], [0.33, 4.71, 1.31], [9.75, 4.51, 3.64], [0.17, 2.68, 5.98], [1.09, 2.67, 10.21], [5.51, 5.45, 5.1], [5.98, 4.55, 8.57], [6.78, 0.01, 5.06], [0.34, 9.8, 2.86], [4.93, 0.86, 0.64], [3.22, 6.57, 5.57], [1.96, 6.0, 3.15], [0.01, 1.9, 2.18], [2.56, 7.96, 8.89], [5.26, 9.6, 7.04], [4.07, 3.55, 3.73], [1.71, 10.81, 4.81], [10.32, 3.9, 8.51], [5.44, 7.7, 2.11], [4.16, 0.52, 5.53], [8.58, 3.74, 1.44], [8.76, 4.01, 5.84], [3.5, 5.45, 8.74], [5.84, 3.21, 1.84], [6.68, 5.54, 0.81], [4.02, 5.44, 1.41], [3.68, 10.32, 9.55], [3.85, 9.35, 1.07], [1.12, 5.77, 8.42], [6.48, 2.54, 10.16], [6.34, 2.94, 4.86], [8.09, 8.17, 10.59], [8.98, 6.81, 4.82], [5.58, 1.94, 7.88], [2.55, 3.46, 1.55], [9.3, 10.01, 4.76], [9.34, 2.06, 10.57], [8.0, 9.34, 6.86], [1.03, 7.89, 4.87], [9.74, 6.18, 7.19], [10.47, 8.22, 0.81], [10.45, 1.5, 8.29], [5.31, 6.8, 7.31], [6.92, 10.59, 10.01], [5.18, 10.09, 3.35], [4.06, 3.54, 6.24], [8.8, 1.21, 6.13], [0.88, 5.37, 5.5], [2.35, 0.72, 0.92], [0.06, 10.13, 6.87], [9.41, 9.97, 9.06], [2.67, 9.74, 7.08], [9.72, 6.2, 9.9], [5.56, 8.01, 4.95], [7.23, 4.84, 3.26], [7.37, 1.13, 1.35], [8.58, 8.72, 2.58]], "Si": [[5.07, 5.86, 8.65], [2.31, 6.43, 9.35], [6.56, 3.0, 8.6], [3.6, 10.77, 0.33], [2.52, 9.56, 8.69], [9.93, 9.3, 1.95], [8.19, 10.58, 5.8], [1.83, 6.46, 4.66], [2.61, 0.21, 6.12], [10.46, 2.54, 9.57], [4.83, 6.78, 5.72], [5.03, 3.91, 4.95], [10.65, 10.65, 8.35], [4.41, 8.92, 2.52], [7.04, 4.31, 1.72], [10.31, 5.57, 8.55], [9.77, 4.8, 2.05], [9.29, 7.2, 0.31], [6.42, 1.1, 0.04]], "Y": [[6.27, 1.25, 3.25], [1.71, 3.75, 6.88], [9.91, 8.3, 6.13], [6.43, 8.89, 8.43], [7.44, 7.16, 3.38], [10.47, 1.11, 4.37]]}}, "density": {"method": "The volume that VASP's r²SCAN+rVV10 gave after the learned potential's quench.", "known_error": "It was 4% from the measured density (root mean square) in 45 oxide glasses and dense films.", "g_per_cm3": 3.19}, "thermal_conductivity": {"method": "Calculated by the harmonic theory of Allen and Feldman, in r²SCAN+rVV10 without spin, by our plane-wave PAW DFT code. That relaxed the cell's atoms again at its volume, to 0.003 eV/Å, and found its force constants by perturbation theory, at 500 eV and Γ. They were interpolated to 4×4×4 wavevectors, with the long-ranged forces of the Born charges. A mode's diffusivity sums its couplings to the others by the heat flux, and we gave that sum's delta function a Gaussian's standard deviation of 1.4 meV, which is four spacings of the lower half of the modes. The modes have Bose–Einstein statistics, and the structure is frozen at every temperature. Anharmonicity, the long free paths of sound waves, any electrons' heat and a film's interfaces are left out.", "known_error": "It usually reads low, and it failed its check on films. For about 55 bulk oxide glasses at room temperature, it gave a median 0.8 of the measured value, and 0.65 to 1.1 for eight in ten. About a quarter of those were measured as diffusivities, which we multiplied by our own heat capacities. For 19 oxide and nitride films the median was 0.8 too, but that range was 0.5 to 1.6, and it predicted the changes between one laboratory's films no better than assuming none. In–Zn and In–Ga–Zn oxides read 0.45 to 0.75, and no oxide of Hf or Zr could be checked. Other temperatures are nearly unchecked, and the cold values can be much lower still, as Si₃N₄'s was at 100 K.", "at_300_k_w_per_m_k": 1.02, "along_x_y_and_z_at_300_k_w_per_m_k": [1.04, 1.01, 1.02], "by_temperature_w_per_m_k": {"100 K": 0.468, "150 K": 0.681, "200 K": 0.834, "250 K": 0.944, "300 K": 1.02, "400 K": 1.13, "500 K": 1.19, "600 K": 1.23}}, "dielectric_response": {"method": "Perturbation theory in r²SCAN+rVV10 by our DFT code, on a shifted 2×2×2 mesh, with the ions' part from the harmonic modes at Γ. One soft mode can dominate that part in a cell.", "known_error": "These weren't themselves checked against measurements. In 356 oxide cells both constants were a median 2% above those of a method in VASP, whose static constant erred by about 25% against measured oxides. That one was 1.6 to 1.8 times too high for five of nine films with much La or Zr, and only 0.4 to 0.6 of the four highest measured constants, those of Nb₂O₅, SrTa₂O₆, LaLuO₃ and a bismuth borate.", "electronic_dielectric_constant": 2.73, "static_dielectric_constant": 8.17, "mean_born_charges_e": {"Al": 2.83, "O": -1.81, "Si": 3.25, "Y": 3.65}}, "run_times": ["r²SCAN+rVV10 relaxation, perturbation theory with a field and Allen–Feldman sums in our DFT code (102 atoms): 413 s on 16 vCPUs (AMD EPYC)."]}